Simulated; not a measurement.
{"formula": "TaPd", "space_group": "P4/nmm", "property": "pair of antisites", "of": {"defect": "Pd and Ta on each other's sites", "charge": 0}, "method": {"name": "r²SCAN supercell, relaxed in a fixed cell", "program": "dft", "known_error": "It wasn't checked against measurement; in seven tests a larger cell changed it by up to 0.34 eV, and may change it by more where the two atoms aren't neighbours or leave their sites."}, "notes": ["Two nearby atoms of unlike elements, from among Pd and Ta, were exchanged in a supercell of 48 atoms that repeats every 9.5 Å, and all atoms were relaxed in the fixed cell.", "The values leave out spin–orbit coupling."], "structure": {"origin_choice": 2, "cell": {"a": 3.287, "c": 6.068}, "sites": [["Ta", "2c", 0.25, 0.25, 0.1446], ["Pd", "2c", 0.25, 0.25, 0.6307]], "relaxed_in": "r²SCAN", "starting_structure": "a calculated one from the Materials Project"}, "values": {"energy_to_exchange_two_nearby_atoms_eV": 1.89}, "ground_state": {"method": "r²SCAN", "program": "dft", "energy_above_hull_meV_per_atom": 0, "magnetic_order": "none"}, "notes_on_the_results": {"notes": ["The cheapest pair is Pd–Ta (2.95 Å), whose exchange takes 1.89 eV.", "The mean distance to the atoms that were nearest to each site goes from 2.78 to 2.80 Å with Ta on Pd's site and from 2.82 to 2.82 Å with Pd on Ta's site.", "A learned potential (PET-OMat) gave DFT its first guesses, and found no other low minimum by pushing the atoms around this pair, leaving aside any in which it goes back. Also relaxed: Pd–Ta (2.69 Å), 0.34 eV higher."]}, "run_times": {"this_property": ["The learned potential PET-OMat, relaxations of a supercell with an antisite pair (48 atoms, 2 defect positions): 22 s on 16 vCPUs (Intel Xeon).", "r²SCAN relaxation in a fixed cell, 3 runs (48 atoms, 24 k-points): from 5.0 min (3 steps) to 9.3 min (7 steps) on 16 vCPUs (AMD EPYC), summing to 20 min.", "r²SCAN single point, 6 runs: from 17 s (4 atoms, 2,160 k-points) to 5.8 min (48 atoms, 24 k-points, spin-polarised) on 16 vCPUs, summing to 24 min.", "r²SCAN single point (4 atoms, 288 k-points): 3 s on 4 vCPUs (AMD EPYC).", "Together these used 12 vCPU-hours.", "Its runs, timed or not, include those on the perfect crystal."]}}